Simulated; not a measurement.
{"series": "Capture at the levels of C_O–Sc_Hf in monoclinic HfO₂", "what_changes": "the charge", "about": "These values are gathered from the members' own records, and the series may have further members that aren't given here. A pair of members is compared in the methods that have both. The methods disagree on it if two put it in opposite orders, each by more than any stated margin, and it's otherwise too close to tell if one is within that margin. Signs are counted likewise. A percentage is null where the mean size is within the margin. Agreement between methods doesn't show that they're right.", "quantities": [{"quantity": "the level above the valence band, in eV", "methods_and_checks": ["DFT, in supercells of 120 to 224 sites, with the screened hybrid HSE06, r²SCAN with 1/ε∞ of exact exchange (DD-r²SCAN), the middle-range hybrid HISS and plain r²SCAN. Each has its own band edges and its own curves, along the line between the two charges' minima. A small v is a vacancy. HSE06's levels passed their lab check, missing 55 measured ones, mostly in Si, Ge and GaN, by 0.13 eV on average (10% of the gap), while HISS's and r²SCAN's failed it. HSE06's differences within a host missed by 0.14 eV, nearly their own mean size, its only three in oxides were about 0.4 eV too shallow, and no gate oxide or silicon nitride was checked."], "members": [{"member": "(+3/+2)", "note": "It lies on site 2 of O's 2 kinds (3 Hf at a mean 2.08 Å in the crystal). Its own record has further notes. In C_O–Sc_Hf(+3), C has left its site. In C_O–Sc_Hf(+2), C has left its site.", "HSE06": 2.73, "DD-r²SCAN": 3.07, "HISS": 3.23, "r²SCAN": 1.9}, {"member": "(+1/0)", "note": "It lies on site 2 of O's 2 kinds (3 Hf at a mean 2.08 Å in the crystal). Its own record has further notes.", "HSE06": 3.17, "DD-r²SCAN": 3.7, "HISS": 3.86, "r²SCAN": 2.39}], "agreement": {"margin": 0.03, "all methods": {"on_each_member's_sign": {"disagree": 0}, "on_each_pair's_order": {"disagree": 0}}, "DD-r²SCAN against HSE06": {"on_each_member's_sign": {"disagree": 0}, "on_each_pair's_order": {"disagree": 0}, "mean_difference": 0.435, "mean_absolute_difference_as_percent_of_the_mean_size": 14.7, "mean_absolute_difference_in_changes_between_members_as_percent_of_their_mean_size": 43.2}, "HISS against HSE06": {"on_each_member's_sign": {"disagree": 0}, "on_each_pair's_order": {"disagree": 0}, "mean_difference": 0.595, "mean_absolute_difference_as_percent_of_the_mean_size": 20.2, "mean_absolute_difference_in_changes_between_members_as_percent_of_their_mean_size": 43.2}, "r²SCAN against HSE06": {"on_each_member's_sign": {"disagree": 0}, "on_each_pair's_order": {"disagree": 0}, "mean_difference": -0.805, "mean_absolute_difference_as_percent_of_the_mean_size": 27.3, "mean_absolute_difference_in_changes_between_members_as_percent_of_their_mean_size": 11.4}}}, {"quantity": "the mean of the two charges' relaxation energies, in eV", "methods_and_checks": ["DFT, in supercells of 120 to 224 sites, with the screened hybrid HSE06, r²SCAN with 1/ε∞ of exact exchange (DD-r²SCAN), the middle-range hybrid HISS and plain r²SCAN. Each has its own band edges and its own curves, along the line between the two charges' minima. A small v is a vacancy. These missed their lab check: 20 in HSE06, mostly in GaN, were too large by 0.17 eV on average (53% of their mean), as an offset and not a factor, though changes within a host were good to 28%."], "members": [{"member": "(+3/+2)", "note": "It lies on site 2 of O's 2 kinds (3 Hf at a mean 2.08 Å in the crystal). Its own record has further notes. In C_O–Sc_Hf(+3), C has left its site. In C_O–Sc_Hf(+2), C has left its site.", "DD-r²SCAN": 1.67, "HISS": 1.75, "r²SCAN": 1.48}, {"member": "(+1/0)", "note": "It lies on site 2 of O's 2 kinds (3 Hf at a mean 2.08 Å in the crystal). Its own record has further notes.", "HSE06": 1.07, "DD-r²SCAN": 1.1, "HISS": 1.15}]}, {"quantity": "the classical barrier to capturing an electron, in eV, where the level is in the gap and the curves give one under 2.5", "methods_and_checks": ["DFT, in supercells of 120 to 224 sites, with the screened hybrid HSE06, r²SCAN with 1/ε∞ of exact exchange (DD-r²SCAN), the middle-range hybrid HISS and plain r²SCAN. Each has its own band edges and its own curves, along the line between the two charges' minima. A small v is a vacancy. These missed their lab check: half of 16 in HSE06 were 0.12 to 2.3 eV where the measured activation energy is under 0.09, so a high one doesn't show that the real capture is slow."], "members": [{"member": "(+3/+2)", "note": "It lies on site 2 of O's 2 kinds (3 Hf at a mean 2.08 Å in the crystal). Its own record has further notes. In C_O–Sc_Hf(+3), C has left its site. In C_O–Sc_Hf(+2), C has left its site. HSE06's, DD-r²SCAN's, HISS's and r²SCAN's rest on an extended curve."}, {"member": "(+1/0)", "note": "It lies on site 2 of O's 2 kinds (3 Hf at a mean 2.08 Å in the crystal). Its own record has further notes."}]}, {"quantity": "the classical barrier to capturing a hole, in eV, where the level is in the gap and the curves give one under 2.5", "methods_and_checks": ["DFT, in supercells of 120 to 224 sites, with the screened hybrid HSE06, r²SCAN with 1/ε∞ of exact exchange (DD-r²SCAN), the middle-range hybrid HISS and plain r²SCAN. Each has its own band edges and its own curves, along the line between the two charges' minima. A small v is a vacancy. These missed their lab check: half of 16 in HSE06 were 0.12 to 2.3 eV where the measured activation energy is under 0.09, so a high one doesn't show that the real capture is slow."], "members": [{"member": "(+3/+2)", "note": "It lies on site 2 of O's 2 kinds (3 Hf at a mean 2.08 Å in the crystal). Its own record has further notes. In C_O–Sc_Hf(+3), C has left its site. In C_O–Sc_Hf(+2), C has left its site.", "r²SCAN": 0.05}, {"member": "(+1/0)", "note": "It lies on site 2 of O's 2 kinds (3 Hf at a mean 2.08 Å in the crystal). Its own record has further notes."}]}]}